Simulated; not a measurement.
{"material": "amorphous SiO₂/largely crystalline HfO₂ with an oxide layer of 75% Zr and 25% Al", "family": "dipole layers between amorphous silica and largely crystalline hafnia", "design": {"dopant": "Zr", "codopant": "Al", "share": 25}, "added_cations_1e14_per_cm2": {"Al": 1.81, "Zr": 5.44}, "method": "Learned potentials made this structure. NEP89 quenched the two films, and PET-MAD relaxed them, and then, with every mass set to 25 u, melted the middle of the stack at 5000 K, held it at 3200 K for 4.5 ps, cooled it to 1400 K in 9 ps and then to 100 K, and relaxed it. r²SCAN at 500 eV (PAW, Γ point, dipole correction) then relaxed it for up to 12 steps, towards 0.12 eV/Å. Atoms tagged 0 stayed where the potentials put them, and those tagged 2 moved as one body. The undoped stacks' and crystalline oxides' values were calculated beforehand in the DFT code, with the same PAW files. A threshold shift is the vacuum step of a blank, which is the same stack with a layer of HfO₂, less this stack's.", "check_against_measurements": "This method missed its check: for six elements, differences between mean shifts were 0.32 V off, where 0.25 was allowed and predicting no change gives 0.44. That supports a large change's direction, and not its size. The other quantities are unchecked. Measured with Al alone, in other stacks: +40 mV for each 10¹⁴/cm² (Suarez-Segovia et al., IEEE Electron Device Letters), and +0.12 V for 0.56 nm of its oxide (Zheng et al., IEEE Transactions on Electron Devices, 2022). No measured shift was compared for Zr.", "limits": "There is no silicon channel, gate metal or fixed charge, and the layer was put at the interface by hand. The potentials have no explicit long-range electrostatics. PET-MAD's energies favour large dipoles more than r²SCAN's do, so it probably exaggerates differences between layers. The slab's free faces can set its gap. The melt's height is fixed by an assumed volume for each oxide, which the added thickness mostly repeats.", "note": "This is one small glass. Its step scatters from glass to glass by 0.6 to 1.2 V, depending on the layer, so only the mean of many is a prediction. A state's shares are as the DFT code divides it among the atoms, and another division would give other shares.", "zero_of_the_shifts": "The blank only adds HfO₂ to HfO₂, which should shift nothing, yet its vacuum step lies 0.26 ± 0.05 V from that of the stack with no layer, for an unknown cause. So the zero of these shifts is unsure by about that much, and those from the blank were mostly more negative than the measured ones. This layer's mean shift is negative from the blank and positive from the stack with no layer, so the calculation doesn't show which way it moves a threshold.", "threshold_shift_of_all_cells_V": {"mean": -0.049, "standard_error": 0.066, "cells": 128, "mean_from_the_stack_with_no_layer": 0.216}, "r2SCAN": {"vacuum_step_hafnia_less_silica_eV": -0.428, "slab_gap_eV": 3.835, "highest_filled_state_shares": {"Si": 0.0, "O": 0.95, "Hf": 0.04, "Zr": 0.0, "Al": 0.0}, "lowest_empty_state_shares": {"Si": 0.02, "O": 0.29, "Hf": 0.01, "Zr": 0.67, "Al": 0.0}, "threshold_shift_V": -1.404, "largest_force_left_eV_per_angstrom": 0.06, "dopants": {"Al": {"effective_coordination_number": 3.93, "oxygen_bond_angstrom": 1.776, "share_of_its_oxygens_on_Si": 0.12, "share_of_its_oxygens_on_Hf": 0.88}, "Zr": {"effective_coordination_number": 4.84, "oxygen_bond_angstrom": 2.066, "share_of_its_oxygens_on_Si": 0.37, "share_of_its_oxygens_on_Hf": 0.67}}, "Si_O_Si_bridges": 39, "oxygens_on_one_Si": 18, "O_O_bonds": 0}, "structure_from_the_learned_potentials": {"cell_angstrom": [10.5, 10.5, 29.0], "elements": "Si O O O O Si O Si O O O O O O O O Si O O O O Si Si O Si Si Si Si O O O O O O O O O Si O O O Si Si O O O Si O Si Si Si Si O O Si O O O O O O O Si Si O O Si Si O Si O O Hf O O O Hf O O Hf O Hf Hf Hf O O O Hf Hf Hf O O O O O O O O O O O Hf O Hf Hf O O O Hf Hf O Hf O Hf O O O O O Hf Hf O O O O O Hf O O O O Hf Hf O Hf O O O O O O O Hf Hf O Zr O O O Zr Zr O O O O O O Zr O O O Zr Al O O Zr Al", "tags": "11111001100110100000000001110111011111111100100110011011011010110000000121211111112121121212121212212222112111111121222221222111221221112222122211111111111111111111111", "positions_angstrom": [[2.426, 9.522, 13.782], [4.302, 7.217, 17.761], [2.14, 10.339, 15.158], [1.649, 6.104, 12.16], [4.147, 10.321, 10.503], [8.188, 0.898, 6.76], [1.486, 5.811, 5.111], [2.748, 0.524, 11.095], [7.38, 4.557, 11.528], [5.612, 6.841, 7.107], [10.018, 4.666, 8.37], [7.712, 3.085, 9.439], [9.302, 6.209, 10.626], [2.063, 1.444, 7.731], [8.868, 8.9, 10.276], [3.98, 1.221, 5.782], [5.26, 0.381, 6.353], [0.76, 6.857, 7.426], [5.217, 0.581, 7.953], [10.128, 4.132, 5.864], [8.543, 2.496, 7.086], [6.962, 6.324, 7.906], [1.515, 7.2, 6.02], [6.756, 0.891, 5.948], [4.861, 9.972, 9.062], [2.06, 6.885, 10.79], [8.998, 2.294, 10.177], [9.268, 6.63, 16.864], [9.312, 0.175, 5.785], [3.198, 2.054, 11.261], [5.795, 7.234, 13.12], [4.035, 3.935, 12.826], [3.102, 7.544, 6.234], [0.835, 7.963, 10.483], [5.155, 3.641, 10.366], [3.966, 9.139, 13.571], [6.27, 9.369, 9.705], [8.997, 4.892, 11.53], [1.687, 0.163, 9.965], [10.152, 1.554, 9.25], [6.505, 5.506, 9.22], [7.088, 1.054, 12.368], [1.259, 4.335, 5.824], [4.125, 8.691, 8.368], [3.503, 7.606, 11.032], [7.865, 5.227, 7.04], [2.407, 1.551, 6.1], [3.758, 9.786, 17.678], [5.556, 6.559, 14.564], [0.943, 5.465, 8.247], [9.067, 4.085, 7.119], [7.796, 9.139, 9.086], [7.8, 1.708, 13.722], [0.387, 9.993, 7.65], [9.802, 7.759, 10.995], [9.776, 7.776, 12.597], [1.448, 0.438, 5.404], [8.206, 1.258, 11.165], [1.821, 5.783, 9.578], [7.754, 7.709, 8.339], [9.714, 3.51, 11.016], [8.077, 10.421, 8.105], [6.66, 4.165, 10.103], [4.524, 2.917, 11.685], [0.643, 8.482, 5.467], [5.111, 9.277, 6.028], [0.287, 9.986, 6.027], [4.492, 8.036, 6.912], [2.027, 2.975, 5.367], [0.948, 0.635, 8.651], [1.867, 4.512, 7.327], [9.316, 5.094, 13.108], [8.549, 9.742, 22.351], [7.331, 4.686, 18.984], [4.668, 9.735, 23.837], [6.077, 2.102, 19.821], [0.498, 9.016, 16.032], [2.123, 10.414, 12.445], [8.603, 9.728, 20.222], [0.389, 6.452, 13.602], [1.417, 8.277, 14.146], [2.817, 0.955, 16.778], [0.715, 0.981, 23.448], [9.514, 8.066, 19.613], [7.434, 0.993, 22.068], [4.559, 1.776, 17.665], [6.536, 10.173, 16.137], [5.966, 0.988, 23.461], [3.488, 4.246, 14.669], [3.306, 6.226, 22.357], [0.862, 8.495, 19.489], [1.86, 9.728, 23.875], [2.794, 6.366, 20.069], [4.669, 6.23, 23.838], [0.927, 3.661, 19.508], [1.861, 6.226, 23.875], [3.705, 2.94, 20.251], [7.114, 6.242, 23.889], [1.864, 2.727, 23.874], [8.95, 6.266, 20.253], [4.719, 4.486, 21.873], [0.717, 7.979, 23.452], [4.715, 0.983, 21.876], [0.716, 4.478, 23.451], [2.731, 4.551, 19.296], [4.869, 4.498, 16.389], [4.672, 2.738, 23.83], [10.227, 6.793, 15.551], [7.652, 0.856, 19.528], [2.729, 8.233, 19.024], [10.145, 5.7, 17.911], [4.27, 0.944, 19.548], [1.56, 4.786, 14.724], [9.458, 4.397, 19.524], [9.962, 0.993, 21.864], [8.707, 0.854, 17.852], [9.966, 7.987, 21.868], [4.719, 7.978, 21.879], [9.919, 9.742, 23.822], [5.965, 4.488, 23.463], [8.552, 6.242, 22.357], [3.437, 9.684, 20.24], [7.437, 7.99, 22.071], [7.115, 2.739, 23.883], [7.111, 9.74, 23.88], [6.808, 7.605, 18.43], [5.907, 3.977, 20.201], [6.032, 10.263, 19.002], [2.188, 0.978, 22.06], [9.92, 6.236, 23.83], [9.674, 3.224, 17.828], [8.55, 2.743, 22.352], [3.305, 9.729, 22.358], [1.937, 7.814, 17.017], [5.664, 8.933, 17.437], [4.795, 4.914, 18.95], [9.963, 4.49, 21.867], [2.192, 7.977, 22.067], [7.436, 4.495, 22.072], [2.188, 4.478, 22.062], [8.657, 2.628, 20.226], [9.922, 2.738, 23.824], [5.968, 7.986, 23.466], [3.304, 2.73, 22.353], [0.845, 10.471, 17.348], [8.065, 0.757, 15.826], [3.883, 6.325, 14.923], [2.378, 5.077, 17.323], [9.5, 3.596, 15.254], [7.797, 3.781, 14.411], [6.191, 5.899, 17.633], [6.896, 2.659, 15.93], [3.795, 2.348, 15.346], [9.385, 8.14, 17.493], [5.75, 1.992, 12.198], [7.963, 5.789, 16.505], [5.997, 7.39, 15.87], [0.354, 1.675, 18.412], [6.534, 10.05, 12.425], [1.346, 2.453, 16.747], [9.489, 10.054, 15.253], [0.446, 4.231, 16.489], [5.214, 2.782, 16.423], [6.28, 5.109, 14.354], [2.33, 1.301, 18.818], [5.068, 8.642, 12.035], [3.119, 6.573, 16.606]]}, "structure_after_r2SCAN": {"cell_angstrom": [10.5, 10.5, 29.0], "elements": "Si O O O O Si O Si O O O O O O O O Si O O O O Si Si O Si Si Si Si O O O O O O O O O Si O O O Si Si O O O Si O Si Si Si Si O O Si O O O O O O O Si Si O O Si Si O Si O O Hf O O O Hf O O Hf O Hf Hf Hf O O O Hf Hf Hf O O O O O O O O O O O Hf O Hf Hf O O O Hf Hf O Hf O Hf O O O O O Hf Hf O O O O O Hf O O O O Hf Hf O Hf O O O O O O O Hf Hf O Zr O O O Zr Zr O O O O O O Zr O O O Zr Al O O Zr Al", "tags": "11111001100110100000000001110111011111111100100110011011011010110000000121211111112121121212121212212222112111111121222221222111221221112222122211111111111111111111111", "positions_angstrom": [[2.575, 9.504, 13.752], [4.565, 7.142, 17.716], [2.34, 10.303, 15.142], [1.769, 6.105, 12.105], [4.171, 10.315, 10.498], [8.188, 0.898, 6.76], [1.486, 5.811, 5.111], [2.794, 0.535, 11.102], [7.482, 4.6, 11.499], [5.612, 6.841, 7.107], [10.018, 4.666, 8.37], [7.764, 3.105, 9.426], [9.403, 6.227, 10.601], [2.063, 1.444, 7.731], [8.924, 8.89, 10.255], [3.98, 1.221, 5.782], [5.26, 0.381, 6.353], [0.76, 6.857, 7.426], [5.217, 0.581, 7.953], [10.128, 4.132, 5.864], [8.543, 2.496, 7.086], [6.962, 6.324, 7.906], [1.515, 7.2, 6.02], [6.756, 0.891, 5.948], [4.861, 9.972, 9.062], [2.153, 6.899, 10.742], [9.047, 2.312, 10.158], [9.5, 6.59, 16.838], [9.312, 0.175, 5.785], [3.295, 2.047, 11.299], [5.936, 7.204, 13.056], [4.195, 3.915, 12.854], [3.102, 7.544, 6.234], [0.928, 7.987, 10.449], [5.241, 3.623, 10.388], [4.115, 9.152, 13.503], [6.286, 9.363, 9.694], [9.101, 4.91, 11.506], [1.711, 0.222, 9.974], [10.165, 1.566, 9.202], [6.52, 5.514, 9.223], [7.21, 1.028, 12.366], [1.259, 4.335, 5.824], [4.125, 8.691, 8.368], [3.605, 7.603, 10.962], [7.865, 5.227, 7.04], [2.407, 1.551, 6.1], [4.022, 9.716, 17.623], [5.786, 6.52, 14.513], [0.943, 5.465, 8.247], [9.067, 4.085, 7.119], [7.824, 9.135, 9.09], [7.964, 1.664, 13.694], [0.387, 9.993, 7.65], [9.9, 7.774, 10.98], [9.908, 7.767, 12.58], [1.448, 0.438, 5.404], [8.28, 1.255, 11.127], [1.86, 5.791, 9.545], [7.754, 7.709, 8.339], [9.788, 3.517, 10.978], [8.077, 10.421, 8.105], [6.725, 4.182, 10.109], [4.641, 2.886, 11.711], [0.643, 8.482, 5.467], [5.111, 9.277, 6.028], [0.287, 9.986, 6.027], [4.492, 8.036, 6.912], [2.027, 2.975, 5.367], [0.948, 0.635, 8.651], [1.867, 4.512, 7.327], [9.472, 5.086, 13.072], [8.851, 9.662, 22.309], [7.603, 4.622, 18.944], [4.97, 9.655, 23.795], [6.359, 2.04, 19.794], [0.723, 8.968, 16.032], [2.189, 10.401, 12.444], [8.892, 9.66, 20.183], [0.547, 6.44, 13.577], [1.595, 8.244, 14.107], [3.074, 0.895, 16.753], [1.016, 0.901, 23.406], [9.802, 7.994, 19.608], [7.736, 0.913, 22.026], [4.827, 1.716, 17.624], [6.801, 10.116, 16.098], [6.268, 0.908, 23.42], [3.668, 4.203, 14.699], [3.608, 6.146, 22.315], [1.15, 8.386, 19.436], [2.161, 9.648, 23.833], [3.086, 6.28, 20.017], [4.97, 6.15, 23.797], [1.191, 3.609, 19.407], [2.163, 6.146, 23.834], [3.979, 2.87, 20.211], [7.416, 6.162, 23.847], [2.166, 2.647, 23.833], [9.231, 6.19, 20.213], [5.02, 4.406, 21.832], [1.019, 7.899, 23.41], [5.017, 0.903, 21.834], [1.018, 4.398, 23.409], [3.01, 4.472, 19.245], [5.131, 4.439, 16.325], [4.974, 2.658, 23.788], [10.426, 6.809, 15.517], [7.922, 0.779, 19.502], [3.015, 8.164, 18.99], [10.396, 5.641, 17.851], [4.542, 0.882, 19.507], [1.751, 4.796, 14.698], [9.708, 4.33, 19.474], [10.263, 0.913, 21.822], [8.954, 0.795, 17.823], [10.268, 7.907, 21.826], [5.021, 7.898, 21.837], [10.221, 9.662, 23.78], [6.267, 4.408, 23.422], [8.854, 6.162, 22.315], [3.722, 9.609, 20.192], [7.739, 7.91, 22.029], [7.416, 2.659, 23.842], [7.413, 9.66, 23.839], [7.055, 7.522, 18.378], [6.183, 3.911, 20.154], [6.301, 10.199, 18.955], [2.49, 0.898, 22.018], [10.222, 6.156, 23.788], [9.903, 3.159, 17.767], [8.852, 2.663, 22.311], [3.606, 9.649, 22.316], [2.192, 7.763, 16.967], [5.926, 8.873, 17.393], [5.063, 4.817, 18.888], [10.265, 4.41, 21.826], [2.494, 7.897, 22.025], [7.738, 4.415, 22.031], [2.49, 4.398, 22.02], [8.96, 2.541, 20.174], [10.224, 2.658, 23.782], [6.269, 7.906, 23.424], [3.606, 2.65, 22.311], [1.085, 10.42, 17.346], [8.32, 0.713, 15.805], [4.124, 6.274, 14.892], [2.652, 5.006, 17.258], [9.774, 3.526, 15.187], [8.04, 3.747, 14.428], [6.441, 5.823, 17.586], [7.154, 2.62, 15.931], [4.034, 2.291, 15.318], [9.623, 8.085, 17.494], [5.864, 1.955, 12.208], [8.217, 5.716, 16.456], [6.248, 7.352, 15.81], [0.61, 1.624, 18.38], [6.669, 10.017, 12.384], [1.606, 2.398, 16.712], [9.738, 10.016, 15.225], [0.687, 4.164, 16.465], [5.461, 2.724, 16.376], [6.552, 5.097, 14.296], [2.602, 1.24, 18.782], [5.207, 8.614, 11.98], [3.364, 6.526, 16.567]]}, "run_times": ["melt and quench of 2 cells with the learned potential PET-MAD, 64 runs (167 atoms): 2,811 to 7,148 s each on 4 vCPUs (AMD EPYC, Intel Xeon).", "r²SCAN relaxation, 128 runs (167 atoms): 130 to 963 s each on 16 vCPUs (AMD EPYC, Intel Xeon).", "HSE06 single point, 4 runs (167 atoms): 444 to 1,041 s each on 16 vCPUs (AMD EPYC, Intel Xeon)."]}